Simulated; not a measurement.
{"formula": "Sr2YbTaO6", "space_group": "P2_1/c", "property": "orbital make-up of the electronic states", "method": {"name": "r²SCAN, with Löwdin's projections of the states", "program": "our DFT code", "known_error": "In our tests on 61 crystals, our DFT code and VASP agreed within 0.05 eV on a centre and 1 point on a share nine times in ten, but another choice of orbitals often changes a share by 10 to 60% of itself, and typically moves a centre by 0.1 eV, or by 0.3 for an early metal's d and 0.7 for a metal's p."}, "notes": ["Our DFT code projects the states on free atoms' orbitals, made orthogonal by Löwdin's method, and our own script averages over energy, so counts and shares are approximate.", "A shell's centre is the mean energy of the middle 80% of its filled states, over all its element's atoms, and its marks are the means around their 10% and 90% points. Its count includes its share of the bonds, so a formally empty shell has one too.", "What a shell has below the lowest energy that is counted, as in the 2s bands of N, O and F, is left out, so its count can be short.", "Energies are from the valence-band top, and states are counted down to −12 eV. A shell may have gaps between its marks, so its centre is a mean and needn't be a level. Weight in a distant band can pull a mark far out, and the centre too.", "The shares of the highest filled and the lowest empty state are means over any states that are degenerate with them. Those within 0.3 eV can differ, since a flatter band nearby can outweigh that state.", "The rest of the states lies in shells that aren't named, such as most elements' outer s, or in no orbital, as between the atoms. Most metals' empty p shells aren't projected on, so their neighbours' counts and shares take in part of that weight.", "The empty d shell of Sr is projected on for the shares, and not for the counts.", "The d shells of Sr and Yb are wide enough to take in part of the neighbours' states, so their weight in the filled states can be too high.", "These states are calculated without spin–orbit coupling, which would split Ta 5d and Yb 4f.", "The remaining notes are on the crystal's structure and ground state.", "r²SCAN binds trivalent Yb too weakly, by about 0.6 eV for each Yb atom beyond its usual error, and divalent YbCl₂ by 0.4, in our tests against measurement. It also puts Yb's filled 4f levels too high, which narrows the gap of a compound of divalent Yb or closes it.", "Beside the open 4f shell of trivalent Ce, Eu or Yb, the gap in r²SCAN usually opens at the 4f levels, and was 4 to 8 times too narrow in our tests on five oxides.", "With spin–orbit coupling a gap in r²SCAN is usually too narrow, so it needn't be nearer the real one than the gap without.", "r²SCAN can choose the wrong magnetic order, or give one to a crystal that really has none."], "caution": "The crystal's structure or ground state is in some doubt; see the notes after the results.", "values": {"filled_shells": {"Yb 5d": {"electrons_per_atom": 1.3, "centre_eV": -2.95, "lower_mark_eV": -4.3, "upper_mark_eV": -1.6}, "Yb 4f": {"electrons_per_atom": 13.0, "centre_eV": -1.21, "lower_mark_eV": -2.4, "upper_mark_eV": -0.2}, "Ta 5d": {"electrons_per_atom": 2.3, "centre_eV": -3.85, "lower_mark_eV": -4.5, "upper_mark_eV": -2.9}, "O 2p": {"electrons_per_atom": 5.1, "centre_eV": -2.33, "lower_mark_eV": -4.2, "upper_mark_eV": -0.9}}, "shares_within_0.3_eV_of_the_valence_band_top_percent": {"Yb 4f": 81, "O 2p": 17, "Ta 5d": 1, "the rest": 1}, "shares_within_0.3_eV_of_the_conduction_band_bottom_percent": {"Yb 4f": 92, "O 2p": 7, "Ta 5d": 1, "the rest": 1}, "shares_of_the_highest_filled_state_percent": {"Yb 4f": 73, "O 2p": 25, "Sr 4d": 1, "the rest": 1}, "shares_of_the_lowest_empty_state_percent": {"Yb 4f": 92, "O 2p": 6, "Ta 5d": 1, "the rest": 1}}, "structure": {"cell": {"a": 5.789, "b": 5.831, "c": 10.049, "beta": 125.38}, "sites": [["Sr", "4e", 0.2427, 0.0326, 0.7499], ["Yb", "2a", 0, 0, 0], ["Ta", "2d", 0.5, 0, 0.5], ["O", "4e", 0.1897, 0.2025, 0.4618], ["O", "4e", 0.258, 0.7266, 0.4575], ["O", "4e", 0.3393, 0.0215, 0.2633]], "relaxed_in": "r²SCAN", "starting_structure": "a calculated one from the Materials Project"}, "ground_state": {"method": "r²SCAN", "program": "our DFT code", "energy_above_hull_meV_per_atom": 0, "magnetic_order": "antiferromagnetic", "kind_of_order_is_decided_in_this_method": false}, "notes_on_the_results": {"notes": ["The remaining notes are on the crystal's structure and ground state.", "Learned potentials relaxed some other structures of this formula and put them higher, and DFT didn't calculate them, so one may still be lower.", "The magnetic order is undecided, since the states that were compared may fill their orbitals differently.", "The ground state's band edges weren't searched for again with spin–orbit coupling, so its gap with that may be too wide."]}, "run_times": {"this_property": ["Our DFT code, r²SCAN single point with density of states, 2 runs (40 atoms, 45 k-points, 350-point k-mesh for the density of states, spin-polarised): 15 min each on 16 vCPUs (AMD EPYC).", "Of these, the runs added for the analysis of the shells (methods run: r²SCAN) used 3.9 vCPU-hours.", "Of these, the runs added for the analysis of the band edges (methods run: r²SCAN) used 4.1 vCPU-hours.", "A calculation may also rest on runs that weren't added for it."]}}